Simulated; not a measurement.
{"formula": "LaAu3Sc4O12", "space_group": "Im-3", "property": "Bader charges", "method": {"name": "r²SCAN, with Bader's analysis of the density", "program": "our DFT code", "known_error": "In our tests on over 100 crystals, our DFT code's and VASP's mean charges of an element differed by 0.01 e in the median, and by about 0.3 e at most, in perchlorates, where our DFT code's match a calculation with all the electrons."}, "notes": ["A Bader charge is not an oxidation state: in a salt it's usually smaller, and in an alloy it also counts how the atoms share the space.", "Our own script averages the atoms' charges, and gives any maximum of the density on a bond between two like atoms of a non-metal or metalloid to those atoms.", "The values leave out spin–orbit coupling.", "The remaining notes are on the crystal's structure and ground state.", "In our tests on compounds of Rh, Ir, Pd, Pt or Au with oxygen or a halogen, the gap in r²SCAN was typically 30 to 50% narrower than HSE06's, which may itself be too wide."], "structure": {"cell": {"a": 7.845}, "sites": [["La", "2a", 0, 0, 0], ["Au", "6b", 0, 0.5, 0.5], ["Sc", "8c", 0.25, 0.25, 0.25], ["O", "24g", 0, 0.1654, 0.3018]], "relaxed_in": "r²SCAN", "starting_structure": "a calculated one from the Alexandria database"}, "values": {"mean_charges_e": {"La": 2.15, "Au": 1.16, "Sc": 2.12, "O": -1.18}, "mean_basin_volumes_Å3": {"La": 17.0, "Au": 16.4, "Sc": 8.2, "O": 11.9}}, "ground_state": {"method": "r²SCAN", "program": "our DFT code", "energy_above_hull_meV_per_atom": 0, "magnetic_order": "none"}, "run_times": {"this_property": ["Our DFT code, r²SCAN single point with Bader charges (20 atoms, 6×6×6 k-mesh): 13 s on 4 vCPUs (AMD EPYC)."]}}